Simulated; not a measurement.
{"material": "amorphous Si₅₅Al₃₇Ti₈ oxide", "family": "silicate, aluminate and oxynitride glasses", "design": {"Al": 37, "Mg": 0, "Sr": 0, "La": 0, "Y": 0, "Sc": 0, "Ta": 0, "Ti": 8, "nitrogen": 0}, "nominal_atomic_percent": {"Si": 19.54, "Al": 13.14, "Ti": 2.84, "O": 64.48}, "method": "A learned potential (a NEP fitted to r²SCAN) cooled 16 melts of about 399 atoms from 3718 K at 7 K/ps in LAMMPS. Anions were kept from pairing in the melts, and any percentage of N in the name is of the anions. The densities and neighbours are the potential's, at 300 K, over the 16 that stayed amorphous. The mean coordination counts the anions around a cation, which lie within 2.4 Å of Al, 2.1 Å of Si and 2.55 Å of Ti. The neighbours are counted in the same way. The rest are means over small cells, which the potential quenched faster. r²SCAN in the DFT code relaxed the atoms without spin, in a cell whose volume the potential had set, and HSE06 was run on the result. A gap lies between a cell's highest filled and lowest empty levels at Γ, so tail and defect states count. The formation energy is from the elements' crystals and O₂ and N₂ molecules, with no correction. The quench is many orders of magnitude faster than any real melt's, and the glass has no hydrogen or pores, so a deposited film may be denser or lighter. This composition may crystallise or unmix when it is really melted.", "check_against_measurements": {"summary": "This method's density was compared with 56 measurements on bulk silicate, aluminate and oxynitride glasses, of which 23 were new after the potential's last refit. It was 4% low on average and 11% low at worst, in the only glass with Ta, and a change between two glasses was off by 3.7% (root mean square). Only one glass had Ti, and every one with nitrogen also had Mg, Sr, Sc, Y or La. The number density is the same quantity over the known mean mass, so it has the same errors. No deposited film was compared, and nor was any gap, formation energy or coordination number.", "properties": {"density": {"bar": "met", "least_change_taken_as_resolved": "8%"}, "number density": {"bar": "met", "least_change_taken_as_resolved": "8%"}}}, "density_g_per_cm3": {"mean": 2.469, "standard_error": 0.012}, "atoms_per_nm3": {"mean": 71.795, "standard_error": 0.34}, "mean_coordination": {"mean": 4.151, "standard_error": 0.007}, "formation_energy_ev_per_atom": {"mean": -2.989, "standard_error": 0.004}, "r2scan_gap_ev": {"mean": 3.406, "standard_error": 0.291}, "hse06_gap_ev": {"mean": 4.789, "standard_error": 0.291}, "each_glass_density_g_per_cm3": [2.455, 2.563, 2.425, 2.5, 2.427, 2.489, 2.496, 2.379, 2.51, 2.468, 2.499, 2.491, 2.475, 2.478, 2.387, 2.459], "neighbours": {"Al": {"O": {"number": 4.23, "distance_angstrom": 1.803}}, "Si": {"O": {"number": 4.004, "distance_angstrom": 1.628}}, "Ti": {"O": {"number": 4.801, "distance_angstrom": 1.933}}}, "small_cells": {"asked": 6, "relaxed": 6, "with_hse06": 6, "whose_relaxation_ended_early": 0, "with_crystalline_order": 0}, "run_times": ["a learned potential's quench at 7 K/ps in LAMMPS, 4 melts to a run, 4 runs (397 to 402 atoms): 3,789 to 4,974 s each on 4 vCPUs (AMD EPYC).", "a learned potential's quench of 6 small cells in LAMMPS (79 atoms): 190 s on 4 vCPUs (AMD EPYC).", "r²SCAN relaxation, 6 runs (76 to 79 atoms): 24 to 47 s each on 16 vCPUs (AMD EPYC, Intel Xeon).", "r²SCAN single point, 6 runs (76 to 79 atoms): 6 to 28 s each on 16 vCPUs (AMD EPYC, Intel Xeon).", "HSE06 single point, 6 runs (76 to 79 atoms): 12 to 26 s each on 16 vCPUs (AMD EPYC, Intel Xeon)."]}